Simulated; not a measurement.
{"formula": "GaAs", "space_group": "F-43m", "property": "a dopant's or impurity's charge states, levels and formation energy", "of": {"defect": "Y on Ga's site"}, "series": ["Guests on Ga's site in GaAs (F-43m)", "Y on Ga's site in different crystals"], "results": {"r²SCAN": {"method": {"name": "r²SCAN supercell at one k-point, searched from several starting structures in PBEsol, corrected for its size, and set against HSE06's band edges, with the energies of the states that are stable or nearly so from a larger supercell of 128 atoms at four k-points", "program": "VASP 6.6.1 for the supercells and the alignment of the band edges, and our DFT code for the host's permittivities, gap in HSE06 and competing phases, with our own scripts for the search, the relaxations and the size correction", "known_error": "As it's run here, against 16 measured levels of s and p elements on a site (12 in Si or Ge), this method was 0.09 eV off on average, or 7% of the gap (34% at worst), where guessing mid-gap is 31% off. That passed our mark. It gave no value for 2 more. The tests of the method as it's run here weren't blind: the calculation, and our rules for which values count, were refined after results on those cases had been seen, though nothing was fitted to them. Formation energies were checked only for 8 interstitial 3d metals in Si, and were 0.43 eV (16%) from measured ones on average, and mostly too low.", "formation_energies": "They are VASP's, all lowered by 0.01 eV, which is our DFT code's difference from it on single points at a charge of 0, each with its own elements. That is because VASP's PAW files here are lighter."}, "values": {"host_band_gap_in_HSE06_eV": 1.36, "stable_charges": [0], "transition_levels": [], "formation_energy_with_fermi_level_at_valence_band_top_eV": {"+2": 2.82, "+1": 2.52, "0": 2.39}, "formation_energy_with_fermi_level_in_mid_gap_eV": 2.39, "growth_for_these_energies": {"favours_the_defect": "most", "chemical_potentials_from_elements_at_0_K_eV": {"Y": -3.64, "Ga": -0.9}, "in_equilibrium_with": ["solid YAs from the Materials Project"]}}, "bader_charges": {"method": "Bader's partition of r²SCAN's density in our DFT code, on VASP's structures and spins, in units of e. They are usually much smaller than formal charges.", "by_the_cell's_charge": {"0": {"guest": 1.78, "atom_that_it_replaces": 0.77, "nearest_neighbours": [{"element": "As", "count": 4, "mean_charge": -1.04, "in_the_perfect_crystal": -0.77}]}}}, "second_code": {"method": "Our DFT code repeated the stable states in r²SCAN as single points on VASP's structures and spins, with its own PAW files and its own energies of the elements. It then searched each for a lower electronic state, with the spin free and the atoms held. The structures, the band edges, any change in a larger supercell and any hydrogen-like estimate are taken from the first calculation, so those aren't checked.", "formation_energy_from_the_elements_in_mid_gap": {"VASP_eV": -0.34, "dft_eV": -0.34, "difference_as_percent": -1.2}, "search_by_charge": {"0": "It found no state more than 0.05 eV lower."}}}, "HSE06": {"method": {"name": "HSE06 supercell at one k-point, with the atoms relaxed from where r²SCAN left them after a search in PBEsol, and corrected for its size, with r²SCAN's changes of energy in a larger supercell of 128 atoms at four k-points", "program": "Our DFT code, after the semilocal runs in VASP 6.6.1, with our own scripts for the search, the relaxations and the size correction", "known_error": "As it's run here, against 18 measured levels of s and p elements on a site (13 in Si or Ge), this method was 0.08 eV off on average, or 9% of the gap (36% at worst), and mostly too high, where guessing mid-gap is 32% off. That passed our mark. The tests of the method as it's run here weren't blind: the calculation, and our rules for which values count, were refined after results on those cases had been seen, though nothing was fitted to them."}, "values": {"host_band_gap_eV": 1.36, "stable_charges": [0], "transition_levels": []}}, "DD-RSH-CAM": {"method": {"name": "DD-RSH-CAM supercell at one k-point, with the atoms relaxed from where r²SCAN left them after a search in PBEsol, and corrected for its size, with r²SCAN's changes of energy in a larger supercell of 128 atoms at four k-points", "program": "Our DFT code, after the semilocal runs in VASP 6.6.1, with our own scripts for the search, the relaxations and the size correction", "known_error": "As it's run here, against 16 measured levels of s and p elements on a site (13 in Si or Ge), this method was 0.10 eV off on average, or 10% of the gap (42% at worst), and mostly too high, where guessing mid-gap is 31% off. That passed our mark. It gave no value for 2 more. The tests of the method as it's run here weren't blind: the calculation, and our rules for which values count, were refined after results on those cases had been seen, though nothing was fitted to them."}, "values": {"host_band_gap_eV": 1.57, "stable_charges": [0], "further_charges_may_be_stable": true, "transition_levels": []}}}, "formation_energy_from_the_elements_in_mid_gap": {"about": "The guest comes from its element at 0 K, and any atom that it replaces returns to its own, so no compound limits their chemical potentials. The Fermi level is in the middle of HSE06's gap, and each method has its own lowest charge there. The elements have r²SCAN's structures and magnetic orders in each method, but for weak moments and moves worth under 0.05 eV, and any change that r²SCAN found in a larger supercell is added in each. Unless it's noted otherwise, the r²SCAN and rev-vdW-DF2 values are VASP's, shifted by our DFT code's difference from it on single points in r²SCAN. The HSE06 value comes from the same code and supercells as its levels, with no dispersion forces. The rev-vdW-DF2 value comes from single points in VASP on r²SCAN's structures and spins, at each charge within 0.5 eV of the lowest in r²SCAN. HSE06's and rev-vdW-DF2's formation energies haven't been checked against measurements. HSE06's value rests on elemental Y, and a hybrid is poorly suited to a metal with partly filled d bands.", "r²SCAN": {"program": "VASP, shifted towards our DFT code", "charge": 0, "energy_eV": -0.34}, "HSE06": {"program": "our DFT code", "charge": 0, "energy_eV": -0.23, "by_charge_with_fermi_level_at_valence_band_top_eV": {"0": -0.23}}, "rev-vdW-DF2": {"program": "VASP, shifted towards our DFT code", "charge": 0, "energy_eV": -0.05}, "agreement": {"on_the_sign": "too near zero to tell", "spread_eV": 0.29, "spread_as_percent_of_the_mean_size": 140}}, "explaining_quantities": {"about": "These are for the first supercell, and the charges that came out stable, except those whose energy is only an estimate. Each functional relaxes from the last one's structure, and stops once it's predicted to gain under 8 meV more (16 in r²SCAN, after its first step), so distances may be a few hundredths of an Å off its own minimum, or still the last one's. One k-point can split bonds that should be equal, by as much as 6% for a soft centre in a narrow gap, and so a splitting of that size doesn't show a real distortion. A guest's move off its site may be false too. Orbitals are Kohn–Sham ones at the supercell's one k-point, which misses the band edges, and count from that functional's own valence-band top with no correction for the cell's charge, so they aren't transition levels. The nearest atoms needn't all be bonded.", "host_band_edges_on_r²SCAN's_structure_with_the_mean_potentials_aligned": {"r²SCAN": {"valence_band_top_eV": 0.0, "conduction_band_bottom_eV": 0.93}, "HSE06": {"valence_band_top_eV": -0.17, "conduction_band_bottom_eV": 1.19}}, "host_static_permittivity_in_r²SCAN_principal_values": [13.6, 13.6, 13.6], "r²SCAN": {"moments_and_shares": "within VASP's atomic spheres", "nearest_atoms_of_the_replaced_atom_Å": {"As": [2.45, 2.45, 2.45, 2.45]}, "by_charge": {"0": {"nearest_atoms_Å": {"As": [2.68, 2.68, 2.71, 2.75]}, "largest_move_of_a_host_atom_Å": 0.38, "the_cell's_moment_μB": 0, "highest_filled_orbital": {"eV": -0.12, "percent_on_the_guest": 10}, "lowest_empty_orbital": {"eV": 1.87, "percent_on_the_guest": 2}}}}, "HSE06": {"moments_and_shares": "Hirshfeld's and Voronoi's, in our DFT code", "nearest_atoms_of_the_replaced_atom_Å": {"As": [2.45, 2.45, 2.45, 2.45]}, "by_charge": {"0": {"nearest_atoms_Å": {"As": [2.67, 2.67, 2.7, 2.72]}, "largest_move_of_a_host_atom_Å": 0.35, "the_cell's_moment_μB": 0, "highest_filled_orbital": {"eV": -0.21, "percent_on_the_guest": 4}, "lowest_empty_orbital": {"eV": 2.31, "percent_on_the_guest": 3}}}}, "DD-RSH-CAM": {"moments_and_shares": "Hirshfeld's and Voronoi's, in our DFT code", "nearest_atoms_of_the_replaced_atom_Å": {"As": [2.45, 2.45, 2.45, 2.45]}, "by_charge": {"+2": {"is_settled": false, "nearest_atoms_Å": {"As": [2.76, 2.76, 2.86, 2.86]}, "guest_off_its_site_Å": 1.08, "largest_move_of_a_host_atom_Å": 0.74, "the_cell's_moment_μB": 0, "highest_filled_orbital": {"eV": -0.33, "percent_on_the_guest": 1}, "lowest_empty_orbital": {"eV": 0.79, "percent_on_the_guest": 8}}, "+1": {"is_settled": false, "nearest_atoms_Å": {"As": [2.69, 2.69, 2.73, 2.81]}, "guest_off_its_site_Å": 0.71, "largest_move_of_a_host_atom_Å": 0.55, "the_cell's_moment_μB": 1, "moment_on_the_guest_μB": 0.11, "highest_filled_orbital": {"eV": -0.14, "percent_on_the_guest": 5}, "lowest_empty_orbital": {"eV": 0.48, "percent_on_the_guest": 10}}, "0": {"nearest_atoms_Å": {"As": [2.66, 2.66, 2.69, 2.72]}, "largest_move_of_a_host_atom_Å": 0.35, "the_cell's_moment_μB": 0, "highest_filled_orbital": {"eV": -0.18, "percent_on_the_guest": 5}, "lowest_empty_orbital": {"eV": 2.35, "percent_on_the_guest": 5}}}}}, "structure": {"host": {"relaxed_in": "r²SCAN", "relaxed_by": "our DFT code", "cell": {"a": 5.668}, "sites": [["Ga", "4a", 0, 0, 0], ["As", "4c", 0.25, 0.25, 0.25]], "starting_structure": "a measured one from the Crystallography Open Database"}, "defect_in_r²SCAN": {"supercell_vectors_Å": [[-8.502, 0.0, 8.502], [0.0, 8.502, 8.502], [-8.502, 8.502, 0.0]], "the_16_nearest_atoms_from_the_guest_by_charge_Å": {"0": [["As", 1.56, -1.34, -1.71], ["As", -1.72, -1.34, 1.56], ["As", 1.43, 1.81, 1.43], ["As", -1.51, 1.74, -1.5], ["Ga", 2.83, -2.61, -0.08], ["Ga", -0.09, -2.61, 2.84], ["Ga", -0.07, -2.61, -2.97], ["Ga", -2.98, -2.61, -0.07], ["Ga", 2.79, 0.32, 2.79], ["Ga", 2.81, 0.31, -2.95], ["Ga", -2.95, 0.31, 2.81], ["Ga", -2.9, 0.31, -2.89], ["Ga", -0.07, 3.13, 2.77], ["Ga", 2.77, 3.13, -0.07], ["Ga", -0.07, 3.11, -2.89], ["Ga", -2.89, 3.11, -0.06]]}}}, "notes": {"on all the methods": ["Charges from +2 to −4 were calculated, in a supercell of 54 atoms whose images lie 12.0 Å apart. There, at one mean-value k-point, away from Γ, VASP relaxed 54 defect structures with PBEsol, and then, with r²SCAN, the best at each charge that the defect held. A relaxation stops, often at its first step in the second functional, once it is predicted to gain under 4 meV more in the first or 8 meV in the second (16 after its first step), and that gain is counted. One that runs out of steps may have up to 50 meV left. The size correction (after Kumagai and Oba) uses a static permittivity of 13.6. Of the structures in PBEsol, 20 began from random distortions, at charges of +2, +1 and 0. Where PBEsol left other forms near the best there, the lowest few were relaxed in r²SCAN too. Last, seven in PBEsol began from the best structure of a nearby charge. That stage found no clearly lower state that is counted.", "An electron that might trap itself beside it wasn't sought.", "Only the nearest neighbours are listed, so longer bonds may be left out.", "Every value leaves out spin–orbit coupling, which in r²SCAN narrows the host's gap by 0.11 eV (11%).", "The host was relaxed with its symmetry kept. On a coarser k-mesh that both codes took, VASP's gap with the supercell's PAW files differs from our DFT code's in HSE06 by −0.016 eV (−1.2%), and in DD-RSH-CAM by −0.075 eV (−4.7%). The conduction-band bottom is set by our DFT code's gap, so depths below it from VASP's cells would change by as much against VASP's own.", "DD-RSH-CAM's share of exact exchange comes from the electronic permittivity in r²SCAN, and wasn't made self-consistent. Fitted to the screening in the random-phase approximation on r²SCAN's bands, its inverse range is 1.20 Å⁻¹.", "The search can still miss a lower structure. In 91 settled defects of a random sample, twelve further random starting structures at each charge that they held lowered the least energy at some Fermi level by over 0.1 eV in 11, in r²SCAN's first supercell. The median of those falls was 0.4 eV (17% of the gap), and the largest 1.9 eV. Counting unstable charges too, 27 of 424 states fell by over 0.1 eV. This record's values include no such further random structures.", "To scale any error here, 0.1 eV is 7.4% of this crystal's gap in HSE06. The tests and other runs of ours that the methods' notes cite mostly used earlier builds of the programs."], "on r²SCAN": ["Aligned by the mean electrostatic potential, HSE06's valence-band top lies 0.17 eV below r²SCAN's, and its conduction-band bottom 0.25 eV above r²SCAN's, whose gap is 0.93 eV with the supercell's settings. Unless it is said below, a deep level stays put while those edges move, so its depth changes by that edge's shift.", "With r²SCAN, VASP also relaxed the states that are stable or nearly so in a larger supercell, of 128 atoms whose images lie 16.0 Å apart, and corrected them likewise. That changed their energies by −0.10 eV at +1 and −0.05 eV at 0. In that cell they and the perfect crystal were last relaxed with four k-points in place of one, which by itself changed their energies by up to 0.02 eV, except that a state with a trapped or a widely spread carrier kept one, and takes that change from a state without it. The results include those changes, while the structures are the first cell's. Any other charge takes the change of the nearest one that was repeated. Counting from the valence-band top, the first cell alone gave no level in the gap.", "The defect is neutral at every Fermi level, with no level in the gap. No positive state was found to be stable in the gap (though the crossing (+1/0) lies only 0.13 eV inside the valence band).", "At a charge of 0, it has 4 As at 2.68 to 2.75 Å, where Ga had 4 As at 2.45 Å, and lies 0.3 Å off the site.", "At a charge of +2 it or the atoms near it can rearrange, but the best such structure that was found misses being stable by 0.43 eV where it comes nearest: it has 4 As at 2.74 to 2.87 Å, where Ga had 4 As at 2.45 Å, and lies 1.0 Å off the site.", "These numbers aren't settled, and are only for information. With the Fermi level at the valence-band top, the formation energy came out at 11.68 eV at a charge of −4.", "With the Fermi level at the valence-band top, the formation energy is 4.96 eV at a charge of −1, 6.67 eV at −2 and 9.03 eV at −3. By these runs those charges are never stable, and in a larger cell the defect may not keep them.", "At a charge of +1, where it isn't stable, the last carriers may be the band's own, which only so small a cell holds near the defect.", "The chemical potentials rest on energies at 0 K in r²SCAN, by our DFT code, of the elements, the host and any competing phases, each relaxed within its symmetry and searched for lower magnetic states in small cells. Those phases were picked from lists of known and predicted crystals by earlier calculations and learned potentials' estimates, so one may have been missed. Unmeasured cells that seem to be only the host with a little of the guest weren't counted.", "The formation energy depends only on the difference between the two chemical potentials, and other pairs may give the same."], "on HSE06": ["Our DFT code then relaxed the perfect cell and seven of the defect's structures in HSE06, on the same lattice. The perfect cell's atoms hardly moved. The valence-band top is the perfect cell's highest level, moved by HSE06's step from its k-point to the true top, and the gap of 1.4 eV is HSE06's by our DFT code.", "At each structure's end our DFT code searched for a lower electronic state, with the net spin free. The atoms were held in that search, so it can miss a state that is lower only once they have moved. For the states that count it found none more than 0.03 eV lower.", "With r²SCAN, VASP also relaxed the states that are stable or nearly so in a larger supercell, of 128 atoms whose images lie 16.0 Å apart, and corrected them likewise. That changed their energies by −0.10 eV at +1 and −0.05 eV at 0. In that cell they and the perfect crystal were last relaxed with four k-points in place of one, which by itself changed their energies by up to 0.02 eV, except that a state with a trapped or a widely spread carrier kept one, and takes that change from a state without it. HSE06 wasn't run in that cell, and its energies at those charges are given the same changes. Any other charge takes the change of the nearest one that was repeated.", "The defect is neutral at every Fermi level, with no level found in the gap. No positive state was found to be stable in the gap (though the crossing (+1/0) lies only 0.06 eV inside the valence band). No negative state was found to be stable in the gap.", "Counting from the valence-band top, the study from r²SCAN's energies, in the same gap, has no level in the gap.", "At a charge of 0, it has 4 As at 2.67 to 2.72 Å, where Ga had 4 As at 2.45 Å, and lies 0.3 Å off the site.", "At a charge of +2 it can rearrange, but the best such structure that was found misses being stable by 0.18 eV where it comes nearest: it has 4 As at 2.76 to 2.86 Å, where Ga had 4 As at 2.45 Å, and lies 1.0 Å off the site, and 2 As atoms have moved 0.7 Å away from the defect's site.", "The defect's own relaxation in HSE06 gained 0.01 eV at +2, 0.02 eV at +1, 0.01 eV at 0, 0.01 eV at −1, 0.01 eV at −2, 0.01 eV at −3 and 0.01 eV at −4."], "on DD-RSH-CAM": ["Our DFT code then relaxed the perfect cell and seven of the defect's structures in DD-RSH-CAM, on the same lattice. The perfect cell's atoms hardly moved. The valence-band top is the perfect cell's highest level, moved by DD-RSH-CAM's step from its k-point to the true top, and the gap of 1.6 eV is DD-RSH-CAM's by our DFT code. DD-RSH-CAM's share of exact exchange falls from 100% at short range to 9% at long range, which is the inverse of the crystal's electronic permittivity, and is half way between at 0.4 Å.", "A carrier is widely spread in the hybrid. In so small a cell such a hole's exchange with itself and the size correction tend to make its level too deep, and it may really be shallow. The levels beside a charge of +1 aren't settled.", "A charge of +1 or +2 isn't counted, since its last carriers are probably the band's own, which only so small a cell holds near the defect.", "At each structure's end our DFT code searched for a lower electronic state, with the net spin free. The atoms were held in that search, so it can miss a state that is lower only once they have moved. For the states that count it found none more than 0.03 eV lower.", "With r²SCAN, VASP also relaxed the states that are stable or nearly so in a larger supercell, of 128 atoms whose images lie 16.0 Å apart, and corrected them likewise. That changed their energies by −0.10 eV at +1 and −0.05 eV at 0. In that cell they and the perfect crystal were last relaxed with four k-points in place of one, which by itself changed their energies by up to 0.02 eV, except that a state with a trapped or a widely spread carrier kept one, and takes that change from a state without it. DD-RSH-CAM wasn't run in that cell, and its energies at those charges are given the same changes. Any other charge takes the change of the nearest one that was repeated.", "As the Fermi level rises through the gap, the defect's charge seems to go from +2 to +1, then 0. (+2/+1) isn't settled, and came out 0.01 eV above the valence-band top and 1.56 eV below the conduction-band bottom. (+1/0) isn't settled, and came out 0.05 eV above the valence-band top and 1.52 eV below the conduction-band bottom. No negative state was found to be stable in the gap.", "Counting from the valence-band top, the study from r²SCAN's energies, in HSE06's gap of 1.4 eV, has no level in the gap.", "At a charge of 0, it has 4 As at 2.66 to 2.72 Å, where Ga had 4 As at 2.45 Å, and lies 0.3 Å off the site. At a charge of +1, with one unpaired electron and 59% of the atoms' spin on three As and one Y, it has 4 As at 2.69 to 2.81 Å, where Ga had 4 As at 2.45 Å, and lies 0.7 Å off the site. At a charge of +2, it has 4 As at 2.76 to 2.86 Å, where Ga had 4 As at 2.45 Å, and lies 1.1 Å off the site, and 2 As atoms have moved 0.7 Å away from the defect's site.", "The defect's own relaxation in DD-RSH-CAM gained 0.04 eV at +2, 0.03 eV at +1, 0.01 eV at 0, 0.03 eV at −1, 0.04 eV at −2, 0.04 eV at −3 and 0.04 eV at −4. At a charge of +1 a carrier has a wide orbital, which in so small a cell gains up to 0.15 eV too much by exchange with itself, so it may be bound that much less.", "That near the valence-band top, and at so high a charge, (+2/+1) may not lie in the gap at all, given the error of the correction for the cell's size.", "This Y has no valence electron left to give once the defect's charge is 0, so at +2 the further holes are on the host's atoms."]}, "run_times": ["HSE06 single point, with a search for lower states, in our DFT code (54 atoms): 153 s on 8 vCPUs (AMD EPYC).", "HSE06 relaxation, with a search for lower states, in our DFT code (54 atoms): 97 s on 8 vCPUs (AMD EPYC).", "HSE06 band edges of the host in our DFT code (2 atoms): 4 s on 16 vCPUs (AMD EPYC).", "HSE06 relaxation, with a search for lower states, in our DFT code, 7 runs (54 atoms): 12 to 41 s each on one H200.", "DD-RSH-CAM single point, with a search for lower states, in our DFT code (54 atoms): 197 s on 8 vCPUs (AMD EPYC).", "DD-RSH-CAM relaxation, with a search for lower states, in our DFT code (54 atoms): 93 s on 8 vCPUs (AMD EPYC).", "DD-RSH-CAM band edges of the host in our DFT code (2 atoms): 6 s on 16 vCPUs (AMD EPYC).", "DD-RSH-CAM relaxation, with a search for lower states, in our DFT code, 7 runs (54 atoms): 20 to 44 s each on one H200.", "HSE06 single point of a reference in our DFT code, 2 runs (2 to 4 atoms): 20 to 23 s each on 8 vCPUs (AMD EPYC).", "r²SCAN single point, with a search for lower states, in our DFT code, 2 runs (54 atoms): 32 to 106 s each on 8 vCPUs (AMD EPYC, Intel Xeon).", "r²SCAN single point of a reference in our DFT code, 2 runs (2 to 4 atoms): 4 to 26 s each on 8 vCPUs (AMD EPYC, Intel Xeon)."]}